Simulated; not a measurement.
{"formula": "ZrO2", "space_group": "P2_1/c", "property": "the thermal expansion, the Grüneisen parameter, and the volume and bulk modulus when warm", "method": {"name": "quasi-harmonic phonons, starting from the crystal as relaxed in r²SCAN", "program": "The DFT code; the learned potential PET-OMAD; the learned potential PET-MAD; the learned potential PET-OMat", "settings": {"functional": "PBEsol", "axes": false}, "run_in": "PBEsol", "by_quantity": ["Grüneisen parameter: PBEsol, quasi-harmonic to first order, at 300 K, on the crystal relaxed again in that", "heat capacity: PBEsol, quasi-harmonic to first order, at constant pressure, with the electrons' part, if any, at 300 K, on the crystal relaxed again in that", "linear thermal expansion: PBEsol, quasi-harmonic to first order, at 300 K, on the crystal relaxed again in that; a mean over directions", "mean linear thermal expansion: PBEsol, quasi-harmonic to first order, on the crystal relaxed again in that; a mean over directions"], "in_general": "Phonons at a few wavevectors are calculated with the crystal pulled and pushed, after relaxing it in the chosen functional. Grüneisen's relation gives the expansion, at the volume of 0 K. Further anharmonicity and magnetic disorder are left out. For 50 simple crystals at 300 K, PBEsol and r²SCAN were typically 5–10% off measurement, and one time in ten a quarter off (Adachi, 2009; Corruccini and Gniewek, 1961; others). The DFT code gives the forces and stresses. Our own scripts take the compliance and the phonons by finite differences, and sum over the modes. Learned potentials, on structures that they relaxed, usually guide the choice of wavevectors and swelling.", "caveats": ["Learned potentials only chose its wavevectors and screened its stability.", "This first-order formula was chosen here over the full quasi-harmonic one because it matched measured expansions better, and this crystal may have been among those compared."]}, "caution": "Some of these results are doubtful; see the notes after them.", "structure": {"cell": {"a": 5.154, "b": 5.226, "c": 5.332, "beta": 99.41}, "sites": [["Zr", "4e", 0.2239, 0.0422, 0.2903], ["O", "4e", 0.0503, 0.7428, 0.5224], ["O", "4e", 0.4313, 0.1673, 0.6551]], "relaxed_in": "r²SCAN", "starting_structure": "a measured one from the Crystallography Open Database"}, "values": {"mean_linear_thermal_expansion_at_300_K_by_PBEsol_in_10⁻⁶/K": 6.4, "mean_linear_thermal_expansion_from_300_to_1000_K_by_PBEsol_in_10⁻⁶/K": 7.7, "mean_Grüneisen_parameter_at_300_K_by_PBEsol": 1.28, "thermal_pressure_coefficient_at_300_K_by_PBEsol_in_MPa/K": 3.45, "Reuss_bulk_modulus_at_300_K_by_PBEsol_in_GPa": null, "heat_capacity_at_constant_pressure_at_300_K_by_PBEsol_in_J/(K·mol_of_atoms)": 19.1, "volume_at_300_K_with_vibrations_by_PBEsol_in_Å³_per_atom": "11.74 (and 11.63 without them)", "mean_linear_thermal_expansion_at_300_K_in_the_full_quasi-harmonic_approximation_by_PBEsol_in_10⁻⁶/K": 6.4, "share_of_the_positive_part_of_the_expansion_at_300_K_that_modes_with_a_negative_Grüneisen_parameter_cancel_by_PBEsol_in_%": 0}, "notes_on_the_results": {"notes": ["Thermal expansion, quasi-harmonic to first order, in the DFT code with PBEsol, after relaxing the crystal again in that method, to 11.63 Å³ per atom. The phonons are frozen waves at one special wavevector, in a supercell of 24 atoms, with the crystal pulled and pushed by up to 0.8%. The wavevectors were chosen by the learned potentials PET-OMAD and PET-MAD, which give 6.0 and 6.2 × 10⁻⁶/K for the mean coefficient, on structures that the potentials relaxed and DFT didn't. In our tests such a set typically missed a denser one's mean coefficient by 1%, and one time in ten by 4%.", "At 300 K the mean linear coefficient is 6.4 × 10⁻⁶/K. The mean coefficient is 2.3 at 100 K, 5.0 at 200 K, 7.1 at 400 K, 7.5 at 500 K, 7.9 at 700 K, 8.1 at 1000 K and 8.2 at 1300 K, and averages 7.7 from 300 to 1000 K. The modes and the stiffness are kept as at 0 K, so a real crystal's coefficient usually rises further when hot.", "At 300 K the coefficient is the mean Grüneisen parameter, 1.28, times the heat capacity, 2.70 J/(K cm³), over three times the bulk modulus, 179.6 GPa by Reuss's bound, all at the volume that zero-point motion gives at 0 K. The first two multiply to the thermal pressure coefficient, by which the pressure rises at fixed volume: 3.45 MPa/K. The full quasi-harmonic approximation, which lets the crystal soften as it swells and here, as a simplification, takes each frequency as a straight line in the strain, gives 6.4 × 10⁻⁶/K, and in insulators tends to overshoot.", "The lowest third of the modes, at 185 cm⁻¹ on average and with 66% of their kinetic energy on Zr, have a Grüneisen parameter of 1.22, and add 2.5 × 10⁻⁶/K to the mean coefficient. For the middle third (350 cm⁻¹, 70% on O) those are 1.37 and 2.4, and for the highest (569 cm⁻¹, 97% on O) 1.26 and 1.5. In our test, a finer set of wavevectors typically moved such a parameter by under 0.1, but by up to 0.4, and a frequency by up to 6%. Modes with a negative Grüneisen parameter cancel under 1% of what the rest adds.", "Zero-point motion changes the static crystal's volume by +0.66%, and warming to 300 K by a further +0.31%, which makes 11.74 Å³ per atom. The bulk modulus, 173.3 GPa in the static crystal, rises with that, where a crystal's usually falls. So the 182.5 GPa that it comes to when warm isn't counted as a result, and the coefficients, which are divided by it, are less sure. The heat capacity at 300 K is 19.0 J/(K·mol of atoms) at constant volume, and 19.1 at constant pressure.", "The calculated modes' frequencies follow, in cm⁻¹ at the volume of 0 K, with each one's Grüneisen parameter under an even pressure in brackets. At q = (1/2, 1/2, 0): 2 × 115 (1.19), 2 × 141 (1.32), 2 × 159 (2.35), 2 × 195 (1.09), 2 × 246 (1.34), 2 × 252 (−0.08), 2 × 290 (1.44), 2 × 299 (1.24), 2 × 336 (2.40), 2 × 349 (1.21), 2 × 393 (0.58), 2 × 433 (1.28), 2 × 464 (1.62), 2 × 495 (1.05), 2 × 527 (0.82), 2 × 532 (1.64), 2 × 692 (1.28), 2 × 705 (1.10). Here q is in the reciprocal axes of the conventional cell.", "In DFT the crystal is stable at the wavevectors that were calculated, near the volume that zero-point motion gives it, and hasn't been tested elsewhere. It is stable throughout the zone in the learned potentials PET-OMAD, PET-MAD and PET-OMat, on structures that the potentials relaxed and DFT didn't. Left out are defects, melting and other changes of phase, and any anharmonicity beyond the modes' shift with strain."], "on_the_method": {"caveats": ["The wavevectors were chosen by the learned potentials PET-OMAD and PET-MAD, which give 6.0 and 6.2 × 10⁻⁶/K for the mean coefficient, on structures that the potentials relaxed and DFT didn't. In our tests such a set typically missed a denser one's mean coefficient by 1%, and one time in ten by 4%.", "For the middle third (350 cm⁻¹, 70% on O) those are 1.37 and 2.4, and for the highest (569 cm⁻¹, 97% on O) 1.26 and 1.5. In our test, a finer set of wavevectors typically moved such a parameter by under 0.1, but by up to 0.4, and a frequency by up to 6%."]}}, "run_times": {"this_calculation": ["PBEsol single point, 50 runs: from 4 s (12 atoms, 72 k-points) to 29 s (24 atoms, 40 k-points) on 4 vCPUs, summing to 11 min.", "PBEsol relaxation (12 atoms, 72 k-points, 8 steps): 26 s on 4 vCPUs (Intel Xeon).", "The learned potential PET-OMAD, relaxation, and quasi-harmonic phonons in supercells (12-atom unit cell): 1.7 min on 4 vCPUs (AMD EPYC).", "The learned potential PET-MAD, relaxation, and quasi-harmonic phonons in supercells (12-atom unit cell): 2.3 min on 4 vCPUs (AMD EPYC).", "The learned potential PET-OMat, relaxation, and quasi-harmonic phonons in supercells (12-atom unit cell): 1.7 min on 4 vCPUs (AMD EPYC).", "Together these used 68 vCPU-minutes."]}}